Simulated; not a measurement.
{"subject": "A step of wet etching: the Si–O bond of SiF–O at a corner of the cage Si₄O₆, whose other corners bear H, attacked in water by water, helped by H₃PO₄, with 3 further water molecules", "context": "The cluster is a free molecule that stands for one site of SiO₂, with no lattice to hold it. The etchant is met in hot phosphoric acid. Clusters and etchants are crossed systematically, so this needn't be a workable etch, and one step's rate isn't a film's etch rate.", "cluster_smiles": "F[Si:1]12O[SiH]3O[SiH](O[SiH](O3)[O:2]1)O2", "etchant_smiles": "[OH2:3].OP(O)(O)=O", "numbered_atoms": "1 is the centre, 2 leaves it, and 3 or an atom like it attacks. Protons on N, O, S and halogens are free to move, so the names are of the starting forms.", "total_charge": 0, "method": {"search": "A learned potential (OrbMol-v2), with a correction for the solvent that we fitted to DFT, searched at random for the complexes, intermediates and saddles, with protons passing directly or by way of the other molecules. It kept only paths on which the named etchant breaks the named bond, though a water may bind the centre too, and which leave the cluster's other bonds whole. So an attack by another of the molecules, on another bond or on a capping group may be faster. Most of that search ran on a quicker network that we taught to copy the potential, which then refined the lowest. All structures are closed shells, so no path by way of radicals, or of the solid's own electrons and holes, was searched.", "structures_and_vibrations": "B3LYP-D4 in PySCF, in a C-PCM continuum of water with SMD's radii (but at least 2 Å for metals), then converged the lowest candidates, followed each saddle downhill to both its ends by relaxations in short steps, and gave the vibrations, by differences of its forces. Its basis is def2-SVP on H to F, and def2-TZVP on heavier atoms without the main groups' f functions, with diffuse functions on N, chalcogens and halogens. Every structure, vibration and energy here is from DFT or beyond. ", "energies": "Final energies are single points by PySCF, in the def2-TZVPD basis with density fitting, in SMD's continuum of water at 25 °C, with SMD18's radii for Br and I and at least 2 Å for each metal. Elements past Kr have def2's scalar-relativistic core potentials, and there is no other relativity, no spin–orbit coupling and no counterpoise correction. The second continuum is C-PCM, with 1.2 times the van der Waals radii (1.32 Å for H, and at least 2.4 Å for metals) and no surface tensions. The values in a vacuum are on the same structures. There most ions with two or more negative charges don't bind their last electrons, which only the basis holds in. CCSD(T) is a composite estimate of its basis limit in a vacuum, with ωB97M-V's solvation energy added: Hartree–Fock in quadruple zeta, MP2's correlation extrapolated from triple and quadruple zeta (both by PySCF), and Psi4's DLPNO-CCSD(T) less its local MP2 in triple zeta, with its normal cut-offs, but for a tight one on pairs and looser ones on triples. The bases are jun-cc-pV(n+d)Z for H, B to F and Al to Cl, cc-pwCVnZ for the d block, and aug-cc-pwCVnZ less its highest diffuse shell for the heavier p block, with core potentials from Cu on. The d block's outer cores and the heavier p block's d shells are correlated, and other cores are frozen. On 14 small reactions of ours, the local approximation was 0.014 eV (0.6% of their mean size) from canonical CCSD(T) on average, and at most 0.04 eV (3%), and bound every complex a little too weakly.", "charges_and_bond_orders": "Charges, Wiberg's bond orders (both in intrinsic atomic orbitals) and frontier levels are ωB97M-V's in SMD. Atoms are numbered by their lines in that point's own structure, and angles are in degrees.", "free_energies": "A free energy adds to each method's energy the zero-point and thermal terms of a rigid rotor and harmonic oscillator, with Grimme's free-rotor entropy for soft modes, at 1 mol/L. Each state is the lowest arrangement that was found for it, with no symmetry number or entropy of conformers, so values are for one bond. Changes of conformer and of hydrogen bonds, the moves of protons away from an intermediate's centre or within the reactants' and products' complexes, and a metal's uptake of water are all taken to be fast.", "barriers_and_rates": "The barrier is the largest rise in free energy along the path, from the separate reactants, their complex, or any intermediate that is reached before that rise's top. B3LYP-D4, with estimated thermal terms, judges which minima off the path are so reached. But where such a minimum seemed deep enough to raise the barrier, and its way in lay within about 30 kJ/mol of that top, ωB97M-V at 25 °C settles it for all methods. Every method's barrier is along the path that is lowest by ωB97M-V, which needn't be its own lowest. Rates are Eyring's, with no tunnelling or recrossing. The continuum is that of pure water at 25 °C at every temperature, which is a rough stand-in for a hot or concentrated bath, and its own entropy is counted in the energy. Bringing molecules together costs a gas's entropy here, so a barrier from the separate reactants probably grows too fast with temperature, by roughly 15 kJ/mol in 100 K, and these rates give no reliable activation energy."}, "known_errors": "These calculations missed their check against measurements, in every method. On 31 measured rates of molecules in water, ωB97M-V's barriers are 13 kJ/mol (17%) off on average, which is over a hundredfold in rate. It orders 49 of 53 clearly different pairs of molecules' rates rightly, but its differences are about as far off as the measured ones are large. Against 19 etch rates of Si, Ge and their compounds, each taken as one site's barrier, it's 27 kJ/mol (30%) off, and orders only 16 of 21 clear pairs rightly, so it doesn't predict selectivities. Its 22 activation energies are 30 kJ/mol (51%) too low on average. No molecule tested an oxidation, fluoride's attack on Si, or any bond of Si or Ge but Si–O, and nothing tested HfO₂, ZrO₂, a low-k film or any III–V compound but AlN. For Si–O bonds, ωB97M-V's barriers are 13 kJ/mol (19%) too high on average for four methylsiloxanes with H₃O⁺ and OH⁻, but 30 (30%) too low against six etch rates of silica. Water's own path also runs in such a bath, so a barrier above water's doesn't mean that this etchant slows the step. In our own tests, three new searches in place of the one, with an earlier and less thorough way of following them up, moved 102 barriers by 4 kJ/mol (6%) on average, 13 of them by over 10, and by at most 26. Converging and vibrating the structures again in a triple-zeta basis on every atom moved 21 smaller cases' barriers by 1.2 kJ/mol (1.4%) on average, and by at most 4. The forces leave out the grid's response. Adding it, on a finer grid, moved 34 structures' free energies by 0.3 kJ/mol on average (0.4% of a typical barrier), and by at most 3.", "separate_reactants": {"about": "The zero of every level is the cluster alone at 1 mol/L, and the etchant together with its waters at 1 mol/L, each in the continuum.", "cluster": {"centre": "Si2", "centre's_charge": 2.02, "centre's_neighbours": [{"atoms": "Si2–O10", "group": "O(Si), which leaves", "length_ang": 1.638, "bond_order": 0.71, "charge": -1.01, "hydrogen_bonds_accepted": 0}, {"atoms": "Si2–F1", "group": "F", "length_ang": 1.573, "bond_order": 0.69, "charge": -0.54, "hydrogen_bonds_accepted": 0, "angle_from_the_leaving_atom": 112}, {"atoms": "Si2–O3", "group": "O(Si)", "length_ang": 1.638, "bond_order": 0.71, "charge": -1.01, "hydrogen_bonds_accepted": 0, "angle_from_the_leaving_atom": 107}, {"atoms": "Si2–O11", "group": "O(Si)", "length_ang": 1.638, "bond_order": 0.71, "charge": -1.01, "hydrogen_bonds_accepted": 0, "angle_from_the_leaving_atom": 107}], "highest_filled_eV": -12.175, "lowest_empty_eV": 0.788}, "etchant_with_its_waters": {"molecules": "H₃PO₄ + 4 H₂O", "highest_filled_eV": -11.133}}, "mechanism": "associative: the centre takes a new group, and the bond breaks afterwards", "lowest_path_found": [{"point": "the reactants' complex", "molecules": "Si₄H₃O₆F + H₃PO₄ + 4 H₂O", "free_energy_at_25_C_kJ_per_mol": {"ωB97M-V": 24.0, "PBE0-D3(BJ)": 24.0, "r²SCAN-D4": 21.2, "LC-ωPBE-D3(BJ)": 23.6, "ωB97M-V in C-PCM": 23.9}, "energy_without_thermal_terms_by_ωB97M-V_kJ_per_mol": -32.8, "centre": "Si2", "centre's_charge": 1.99, "centre's_neighbours": [{"atoms": "Si2–O10", "group": "O(Si), which leaves", "length_ang": 1.636, "bond_order": 0.71, "charge": -1.01, "hydrogen_bonds_accepted": 0}, {"atoms": "Si2–F1", "group": "F", "length_ang": 1.573, "bond_order": 0.69, "charge": -0.54, "hydrogen_bonds_accepted": 0, "angle_from_the_leaving_atom": 114}, {"atoms": "Si2–O3", "group": "O(Si)", "length_ang": 1.639, "bond_order": 0.71, "charge": -1.01, "hydrogen_bonds_accepted": 0, "angle_from_the_leaving_atom": 107}, {"atoms": "Si2–O11", "group": "O(Si)", "length_ang": 1.645, "bond_order": 0.71, "charge": -1.01, "hydrogen_bonds_accepted": 0, "angle_from_the_leaving_atom": 106}]}, {"point": "saddle 1", "what": "Between the two ends of its descents, Si2–O18 forms.", "unstable_mode_per_cm": "79i", "that_mode_mostly_changes": ["Si2–O18"], "free_energy_at_25_C_kJ_per_mol": {"ωB97M-V": 34.0, "PBE0-D3(BJ)": 36.2, "r²SCAN-D4": 31.7, "LC-ωPBE-D3(BJ)": 33.8, "ωB97M-V in C-PCM": 41.0}, "energy_without_thermal_terms_by_ωB97M-V_kJ_per_mol": -24.7, "centre": "Si2", "centre's_charge": 1.97, "centre's_neighbours": [{"atoms": "Si2–O10", "group": "O(Si), which leaves", "length_ang": 1.645, "bond_order": 0.7, "charge": -1.01, "hydrogen_bonds_accepted": 0}, {"atoms": "Si2–F1", "group": "F", "length_ang": 1.581, "bond_order": 0.68, "charge": -0.55, "hydrogen_bonds_accepted": 0, "angle_from_the_leaving_atom": 119}, {"atoms": "Si2–O3", "group": "O(Si)", "length_ang": 1.643, "bond_order": 0.7, "charge": -1.01, "hydrogen_bonds_accepted": 0, "angle_from_the_leaving_atom": 108}, {"atoms": "Si2–O11", "group": "O(Si)", "length_ang": 1.669, "bond_order": 0.67, "charge": -1.02, "hydrogen_bonds_accepted": 0, "angle_from_the_leaving_atom": 102}, {"atoms": "Si2–O18", "group": "OH₂", "length_ang": 2.529, "bond_order": 0.14, "charge": -0.72, "hydrogen_bonds_accepted": 1, "angle_from_the_leaving_atom": 80}]}, {"point": "intermediate 1", "what": "an adduct", "molecules": "Si₄H₅O₇F + H₃PO₄ + 3 H₂O", "free_energy_at_25_C_kJ_per_mol": {"ωB97M-V": 24.3, "PBE0-D3(BJ)": 21.2, "r²SCAN-D4": 19.3, "LC-ωPBE-D3(BJ)": 18.4, "ωB97M-V in C-PCM": 29.2}, "energy_without_thermal_terms_by_ωB97M-V_kJ_per_mol": -41.2, "centre": "Si2", "centre's_charge": 1.93, "centre's_neighbours": [{"atoms": "Si2–O10", "group": "O(Si), which leaves", "length_ang": 1.691, "bond_order": 0.62, "charge": -1.01, "hydrogen_bonds_accepted": 1}, {"atoms": "Si2–F1", "group": "F", "length_ang": 1.627, "bond_order": 0.62, "charge": -0.58, "hydrogen_bonds_accepted": 0, "angle_from_the_leaving_atom": 118}, {"atoms": "Si2–O3", "group": "O(Si)", "length_ang": 1.74, "bond_order": 0.59, "charge": -1.02, "hydrogen_bonds_accepted": 0, "angle_from_the_leaving_atom": 96}, {"atoms": "Si2–O11", "group": "O(Si)", "length_ang": 1.686, "bond_order": 0.64, "charge": -1.02, "hydrogen_bonds_accepted": 0, "angle_from_the_leaving_atom": 108}, {"atoms": "Si2–O18", "group": "OH₂", "length_ang": 1.84, "bond_order": 0.46, "charge": -0.7, "hydrogen_bonds_accepted": 0, "angle_from_the_leaving_atom": 92}]}, {"point": "saddle 2", "what": "Between the two ends of its descents, H27 moves from O15 to O20 and H30 moves from O18 to O13.", "unstable_mode_per_cm": "326i", "that_mode_mostly_changes": ["O13–H30", "O18–H30"], "free_energy_at_25_C_kJ_per_mol": {"ωB97M-V": 40.5, "PBE0-D3(BJ)": 33.3, "r²SCAN-D4": 27.5, "LC-ωPBE-D3(BJ)": 31.9, "ωB97M-V in C-PCM": 51.6}, "energy_without_thermal_terms_by_ωB97M-V_kJ_per_mol": -19.0, "centre": "Si2", "centre's_charge": 1.92, "centre's_neighbours": [{"atoms": "Si2–O10", "group": "O(Si), which leaves", "length_ang": 1.703, "bond_order": 0.6, "charge": -1.0, "hydrogen_bonds_accepted": 1}, {"atoms": "Si2–F1", "group": "F", "length_ang": 1.676, "bond_order": 0.55, "charge": -0.62, "hydrogen_bonds_accepted": 0, "angle_from_the_leaving_atom": 97}, {"atoms": "Si2–O3", "group": "O(Si)", "length_ang": 1.71, "bond_order": 0.64, "charge": -1.01, "hydrogen_bonds_accepted": 0, "angle_from_the_leaving_atom": 105}, {"atoms": "Si2–O11", "group": "O(Si)", "length_ang": 1.738, "bond_order": 0.58, "charge": -1.03, "hydrogen_bonds_accepted": 0, "angle_from_the_leaving_atom": 98}, {"atoms": "Si2–O18", "group": "OH₂", "length_ang": 1.74, "bond_order": 0.59, "charge": -0.74, "hydrogen_bonds_accepted": 0, "angle_from_the_leaving_atom": 109}], "other_changing_bonds": [{"atoms": "O13–H30", "length_ang": 1.258, "bond_order": 0.37}, {"atoms": "O15–H27", "length_ang": 1.374, "bond_order": 0.28}, {"atoms": "O18–H30", "length_ang": 1.154, "bond_order": 0.46}, {"atoms": "O20–H27", "length_ang": 1.08, "bond_order": 0.55}]}, {"point": "intermediate 2", "what": "an adduct", "molecules": "Si₄H₄O₇F⁻ + H₃PO₄ + H₃O⁺ + 2 H₂O", "free_energy_at_25_C_kJ_per_mol": {"ωB97M-V": 27.9, "PBE0-D3(BJ)": 20.8, "r²SCAN-D4": 19.0, "LC-ωPBE-D3(BJ)": 20.4, "ωB97M-V in C-PCM": 32.2}, "energy_without_thermal_terms_by_ωB97M-V_kJ_per_mol": -39.9, "centre": "Si2", "centre's_charge": 1.91, "centre's_neighbours": [{"atoms": "Si2–O10", "group": "O(Si), which leaves", "length_ang": 1.838, "bond_order": 0.47, "charge": -1.0, "hydrogen_bonds_accepted": 1}, {"atoms": "Si2–F1", "group": "F", "length_ang": 1.695, "bond_order": 0.52, "charge": -0.64, "hydrogen_bonds_accepted": 0, "angle_from_the_leaving_atom": 175}, {"atoms": "Si2–O3", "group": "O(Si)", "length_ang": 1.702, "bond_order": 0.61, "charge": -1.0, "hydrogen_bonds_accepted": 1, "angle_from_the_leaving_atom": 91}, {"atoms": "Si2–O11", "group": "O(Si)", "length_ang": 1.686, "bond_order": 0.65, "charge": -1.01, "hydrogen_bonds_accepted": 0, "angle_from_the_leaving_atom": 91}, {"atoms": "Si2–O19", "group": "OH", "length_ang": 1.679, "bond_order": 0.7, "charge": -0.84, "hydrogen_bonds_accepted": 1, "angle_from_the_leaving_atom": 86}]}, {"point": "saddle 3", "what": "Between the two ends of its descents, Si2–O10 breaks and H28 moves from O16 to O10.", "unstable_mode_per_cm": "530i", "that_mode_mostly_changes": ["O16–H28", "O10–H28"], "free_energy_at_25_C_kJ_per_mol": {"ωB97M-V": 30.0, "PBE0-D3(BJ)": 20.6, "r²SCAN-D4": 17.4, "LC-ωPBE-D3(BJ)": 22.1, "ωB97M-V in C-PCM": 35.2}, "energy_without_thermal_terms_by_ωB97M-V_kJ_per_mol": -26.8, "centre": "Si2", "centre's_charge": 1.93, "centre's_neighbours": [{"atoms": "Si2–O10", "group": "OH(Si), which leaves", "length_ang": 2.038, "bond_order": 0.33, "charge": -0.92, "hydrogen_bonds_accepted": 0}, {"atoms": "Si2–F1", "group": "F", "length_ang": 1.665, "bond_order": 0.55, "charge": -0.62, "hydrogen_bonds_accepted": 0, "angle_from_the_leaving_atom": 175}, {"atoms": "Si2–O3", "group": "O(Si)", "length_ang": 1.677, "bond_order": 0.65, "charge": -1.0, "hydrogen_bonds_accepted": 1, "angle_from_the_leaving_atom": 88}, {"atoms": "Si2–O11", "group": "O(Si)", "length_ang": 1.662, "bond_order": 0.68, "charge": -1.01, "hydrogen_bonds_accepted": 0, "angle_from_the_leaving_atom": 87}, {"atoms": "Si2–O19", "group": "OH", "length_ang": 1.657, "bond_order": 0.73, "charge": -0.85, "hydrogen_bonds_accepted": 1, "angle_from_the_leaving_atom": 82}], "other_changing_bonds": [{"atoms": "O10–H28", "length_ang": 1.178, "bond_order": 0.43}, {"atoms": "O16–H28", "length_ang": 1.231, "bond_order": 0.39}]}, {"point": "the products' complex", "molecules": "Si₄H₅O₇F + H₃PO₄ + 3 H₂O", "free_energy_at_25_C_kJ_per_mol": {"ωB97M-V": -62.5, "PBE0-D3(BJ)": -71.9, "r²SCAN-D4": -74.2, "LC-ωPBE-D3(BJ)": -65.9, "ωB97M-V in C-PCM": -60.3}, "energy_without_thermal_terms_by_ωB97M-V_kJ_per_mol": -118.6, "centre": "Si2", "centre's_charge": 2.01, "centre's_neighbours": [{"atoms": "Si2–O10", "group": "OH(Si), which leaves", "length_ang": 4.54, "bond_order": 0, "charge": -0.92, "hydrogen_bonds_accepted": 0}, {"atoms": "Si2–F1", "group": "F", "length_ang": 1.596, "bond_order": 0.65, "charge": -0.57, "hydrogen_bonds_accepted": 0}, {"atoms": "Si2–O3", "group": "O(Si)", "length_ang": 1.647, "bond_order": 0.69, "charge": -1.01, "hydrogen_bonds_accepted": 1}, {"atoms": "Si2–O11", "group": "O(Si)", "length_ang": 1.634, "bond_order": 0.72, "charge": -1.01, "hydrogen_bonds_accepted": 0}, {"atoms": "Si2–O19", "group": "OH", "length_ang": 1.598, "bond_order": 0.84, "charge": -0.92, "hydrogen_bonds_accepted": 0}]}], "barrier": {"at_25_C_kJ_per_mol": {"ωB97M-V": 40.5, "PBE0-D3(BJ)": 36.2, "r²SCAN-D4": 31.7, "LC-ωPBE-D3(BJ)": 33.8, "ωB97M-V in C-PCM": 51.6}, "range_over_the_methods_kJ_per_mol": 19.9, "that_range_as_percent_of_ωB97M-V's_barrier": 49, "by_ωB97M-V_it_runs": "from the separate reactants to saddle 2", "its_parts_by_ωB97M-V_kJ_per_mol": {"energy_in_a_vacuum": -11.8, "the_continuum": -7.2, "zero_point_energy": -0.9, "thermal_enthalpy": -2.2, "minus_T_times_entropy": 62.6}, "the_same_rise_by_the_structures'_B3LYP-D4_kJ_per_mol": 15.0}, "rates": [{"celsius": 25, "barrier_by_ωB97M-V_kJ_per_mol": 40.5, "log10_of_the_rate_per_second_with_1_mol_per_L_of_etchant": {"ωB97M-V": 5.7, "PBE0-D3(BJ)": 6.5, "r²SCAN-D4": 7.2, "LC-ωPBE-D3(BJ)": 6.9, "ωB97M-V in C-PCM": 3.7}, "log10_of_the_dilute_rate_constant_from_the_separate_reactants_by_ωB97M-V_L_per_mol_s": 5.7}, {"celsius": 80, "barrier_by_ωB97M-V_kJ_per_mol": 52.6, "log10_of_the_rate_per_second_with_1_mol_per_L_of_etchant": {"ωB97M-V": 5.1, "PBE0-D3(BJ)": 5.9, "r²SCAN-D4": 6.6, "LC-ωPBE-D3(BJ)": 6.3, "ωB97M-V in C-PCM": 3.4}}, {"celsius": 160, "barrier_by_ωB97M-V_kJ_per_mol": 70.3, "log10_of_the_rate_per_second_with_1_mol_per_L_of_etchant": {"ωB97M-V": 4.5, "PBE0-D3(BJ)": 5.3, "r²SCAN-D4": 6.0, "LC-ωPBE-D3(BJ)": 5.5, "ωB97M-V in C-PCM": 3.1}}], "another_path": {"mechanism": "associative: the centre takes a new group, and the bond breaks afterwards", "points": ["the reactants' complex", {"point": "saddle 4", "what": "Between the two ends of its descents, Si2–O16 forms and H30 moves from O15 to O18.", "unstable_mode_per_cm": "76i", "that_mode_mostly_changes": ["Si2–O16"], "free_energy_at_25_C_kJ_per_mol": {"ωB97M-V": 36.2, "PBE0-D3(BJ)": 39.4, "r²SCAN-D4": 35.0, "LC-ωPBE-D3(BJ)": 36.5, "ωB97M-V in C-PCM": 40.8}, "energy_without_thermal_terms_by_ωB97M-V_kJ_per_mol": -23.3, "centre": "Si2", "centre's_charge": 1.96, "centre's_neighbours": [{"atoms": "Si2–O10", "group": "O(Si), which leaves", "length_ang": 1.672, "bond_order": 0.67, "charge": -1.02, "hydrogen_bonds_accepted": 0}, {"atoms": "Si2–F1", "group": "F", "length_ang": 1.58, "bond_order": 0.68, "charge": -0.54, "hydrogen_bonds_accepted": 0, "angle_from_the_leaving_atom": 102}, {"atoms": "Si2–O3", "group": "O(Si)", "length_ang": 1.645, "bond_order": 0.7, "charge": -1.0, "hydrogen_bonds_accepted": 0, "angle_from_the_leaving_atom": 102}, {"atoms": "Si2–O11", "group": "O(Si)", "length_ang": 1.65, "bond_order": 0.69, "charge": -1.0, "hydrogen_bonds_accepted": 1, "angle_from_the_leaving_atom": 102}, {"atoms": "Si2–O16", "group": "O(P)", "length_ang": 2.497, "bond_order": 0.15, "charge": -1.0, "hydrogen_bonds_accepted": 1, "angle_from_the_leaving_atom": 175}], "other_changing_bonds": [{"atoms": "O15–H30", "length_ang": 1.036, "bond_order": 0.64}, {"atoms": "O18–H30", "length_ang": 1.519, "bond_order": 0.2}]}, {"point": "intermediate 3", "what": "an adduct", "molecules": "Si₄H₅PO₁₀F⁻ + H₃O⁺ + 3 H₂O", "free_energy_at_25_C_kJ_per_mol": {"ωB97M-V": 22.0, "PBE0-D3(BJ)": 16.0, "r²SCAN-D4": 13.9, "LC-ωPBE-D3(BJ)": 14.2, "ωB97M-V in C-PCM": 29.8}, "energy_without_thermal_terms_by_ωB97M-V_kJ_per_mol": -45.1, "centre": "Si2", "centre's_charge": 1.91, "centre's_neighbours": [{"atoms": "Si2–O10", "group": "O(Si), which leaves", "length_ang": 1.686, "bond_order": 0.64, "charge": -1.0, "hydrogen_bonds_accepted": 1}, {"atoms": "Si2–F1", "group": "F", "length_ang": 1.699, "bond_order": 0.51, "charge": -0.6, "hydrogen_bonds_accepted": 1, "angle_from_the_leaving_atom": 92}, {"atoms": "Si2–O3", "group": "O(Si)", "length_ang": 1.678, "bond_order": 0.67, "charge": -1.01, "hydrogen_bonds_accepted": 0, "angle_from_the_leaving_atom": 111}, {"atoms": "Si2–O11", "group": "O(Si)", "length_ang": 1.848, "bond_order": 0.48, "charge": -1.0, "hydrogen_bonds_accepted": 2, "angle_from_the_leaving_atom": 92}, {"atoms": "Si2–O17", "group": "O(P)", "length_ang": 1.678, "bond_order": 0.66, "charge": -0.95, "hydrogen_bonds_accepted": 0, "angle_from_the_leaving_atom": 120}]}, {"point": "saddle 5", "what": "Between the two ends of its descents, Si2–O18 forms.", "unstable_mode_per_cm": "62i", "that_mode_mostly_changes": ["Si2–O18"], "free_energy_at_25_C_kJ_per_mol": {"ωB97M-V": 28.6, "PBE0-D3(BJ)": 27.8, "r²SCAN-D4": 22.8, "LC-ωPBE-D3(BJ)": 23.5, "ωB97M-V in C-PCM": 34.2}, "energy_without_thermal_terms_by_ωB97M-V_kJ_per_mol": -38.0, "centre": "Si2", "centre's_charge": 1.89, "centre's_neighbours": [{"atoms": "Si2–O10", "group": "O(Si), which leaves", "length_ang": 1.694, "bond_order": 0.62, "charge": -1.0, "hydrogen_bonds_accepted": 1}, {"atoms": "Si2–F1", "group": "F", "length_ang": 1.691, "bond_order": 0.52, "charge": -0.59, "hydrogen_bonds_accepted": 1, "angle_from_the_leaving_atom": 97}, {"atoms": "Si2–O3", "group": "O(Si)", "length_ang": 1.706, "bond_order": 0.63, "charge": -1.01, "hydrogen_bonds_accepted": 0, "angle_from_the_leaving_atom": 104}, {"atoms": "Si2–O11", "group": "O(Si)", "length_ang": 1.785, "bond_order": 0.54, "charge": -1.0, "hydrogen_bonds_accepted": 1, "angle_from_the_leaving_atom": 97}, {"atoms": "Si2–O17", "group": "O(P)", "length_ang": 1.71, "bond_order": 0.6, "charge": -0.96, "hydrogen_bonds_accepted": 0, "angle_from_the_leaving_atom": 105}, {"atoms": "Si2–O18", "group": "OH₂", "length_ang": 2.919, "bond_order": 0.06, "charge": -0.72, "hydrogen_bonds_accepted": 1, "angle_from_the_leaving_atom": 178}]}, {"point": "intermediate 4", "what": "an adduct", "molecules": "Si₄H₇PO₁₁F⁻ + H₃O⁺ + 2 H₂O", "free_energy_at_25_C_kJ_per_mol": {"ωB97M-V": 12.3, "PBE0-D3(BJ)": 12.5, "r²SCAN-D4": 5.3, "LC-ωPBE-D3(BJ)": 4.0, "ωB97M-V in C-PCM": 25.4}, "energy_without_thermal_terms_by_ωB97M-V_kJ_per_mol": -57.0, "centre": "Si2", "centre's_charge": 1.85, "centre's_neighbours": [{"atoms": "Si2–O10", "group": "O(Si), which leaves", "length_ang": 1.802, "bond_order": 0.51, "charge": -1.01, "hydrogen_bonds_accepted": 1}, {"atoms": "Si2–F1", "group": "F", "length_ang": 1.673, "bond_order": 0.53, "charge": -0.63, "hydrogen_bonds_accepted": 0, "angle_from_the_leaving_atom": 171}, {"atoms": "Si2–O3", "group": "O(Si)", "length_ang": 1.761, "bond_order": 0.55, "charge": -0.99, "hydrogen_bonds_accepted": 1, "angle_from_the_leaving_atom": 94}, {"atoms": "Si2–O11", "group": "O(Si)", "length_ang": 1.751, "bond_order": 0.57, "charge": -1.02, "hydrogen_bonds_accepted": 0, "angle_from_the_leaving_atom": 92}, {"atoms": "Si2–O12", "group": "OH₂", "length_ang": 1.924, "bond_order": 0.39, "charge": -0.67, "hydrogen_bonds_accepted": 0, "angle_from_the_leaving_atom": 86}, {"atoms": "Si2–O16", "group": "O(P)", "length_ang": 1.802, "bond_order": 0.49, "charge": -0.97, "hydrogen_bonds_accepted": 0, "angle_from_the_leaving_atom": 89}], "imaginary_modes_counted_as_real_per_cm": ["20i"]}, {"point": "saddle 6", "what": "Between the two ends of its descents, Si2–O15 breaks and H27 moves from O12 to O15.", "unstable_mode_per_cm": "46i", "that_mode_mostly_changes": ["Si2–O15", "O12–H27"], "free_energy_at_25_C_kJ_per_mol": {"ωB97M-V": 33.8, "PBE0-D3(BJ)": 40.0, "r²SCAN-D4": 29.2, "LC-ωPBE-D3(BJ)": 30.9, "ωB97M-V in C-PCM": 41.0}, "energy_without_thermal_terms_by_ωB97M-V_kJ_per_mol": -33.3, "centre": "Si2", "centre's_charge": 1.87, "centre's_neighbours": [{"atoms": "Si2–O10", "group": "O(Si), which leaves", "length_ang": 1.77, "bond_order": 0.54, "charge": -0.99, "hydrogen_bonds_accepted": 1}, {"atoms": "Si2–F1", "group": "F", "length_ang": 1.661, "bond_order": 0.55, "charge": -0.61, "hydrogen_bonds_accepted": 0, "angle_from_the_leaving_atom": 89}, {"atoms": "Si2–O3", "group": "O(Si)", "length_ang": 1.72, "bond_order": 0.59, "charge": -1.03, "hydrogen_bonds_accepted": 0, "angle_from_the_leaving_atom": 94}, {"atoms": "Si2–O11", "group": "O(Si)", "length_ang": 1.704, "bond_order": 0.62, "charge": -1.02, "hydrogen_bonds_accepted": 0, "angle_from_the_leaving_atom": 98}, {"atoms": "Si2–O15", "group": "OH(P)", "length_ang": 2.232, "bond_order": 0.22, "charge": -0.84, "hydrogen_bonds_accepted": 0, "angle_from_the_leaving_atom": 82}, {"atoms": "Si2–O19", "group": "OH₂", "length_ang": 1.814, "bond_order": 0.48, "charge": -0.69, "hydrogen_bonds_accepted": 0, "angle_from_the_leaving_atom": 164}], "other_changing_bonds": [{"atoms": "O12–H27", "length_ang": 1.373, "bond_order": 0.28}, {"atoms": "O15–H27", "length_ang": 1.085, "bond_order": 0.55}]}, "intermediate 1", "saddle 2", "intermediate 2", "saddle 3", "the products' complex"], "barrier_at_25_C_kJ_per_mol": {"ωB97M-V": 40.5, "PBE0-D3(BJ)": 40.0, "r²SCAN-D4": 35.0, "LC-ωPBE-D3(BJ)": 36.5, "ωB97M-V in C-PCM": 51.6}}, "net_reaction": {"about": "That bond's reaction with the neutral reagent, between separate molecules in the continuum with no explicit water, each at 1 mol/L but for water, which is pure. Against eight measured equilibria, ωB97M-V's net reactions are 28 kJ/mol (109%) too favourable for the four in which HF replaces a borate's OH, and 6 (47%) off on average for the rest.", "smiles": "F[Si]12O[SiH]3O[SiH](O[SiH](O3)O1)O2 + O >> O[SiH]1O[SiH]2O[SiH](O1)O[Si](O)(F)O2", "free_energy_at_25_C_kJ_per_mol": {"ωB97M-V": -59.5, "PBE0-D3(BJ)": -63.2, "r²SCAN-D4": -66.3, "LC-ωPBE-D3(BJ)": -59.0, "CCSD(T)": -62.3, "ωB97M-V in C-PCM": -60.2}, "energy_without_thermal_terms_by_ωB97M-V_kJ_per_mol": -81.6}, "other_saddles_or_held_points": {"about": "These are the structures' own B3LYP-D4 energies, with no thermal terms, above the reactants' complex. None is on the paths above.", "list": [{"between": ["intermediate 3", "an adduct"], "is_a_saddle": true, "energy_kJ_per_mol": 7.2, "changing_bonds_ang": ["Si–O 2.46", "O–H 1.47", "O–H 1.59", "O–H 1.02", "O–H 1.05"]}, {"between": ["an adduct", "an adduct"], "is_a_saddle": true, "energy_kJ_per_mol": 10.4, "changing_bonds_ang": ["O–H 1.25", "O–H 1.17"]}, {"between": ["intermediate 1", "an adduct"], "is_a_saddle": true, "energy_kJ_per_mol": 12.4, "changing_bonds_ang": ["Si–O 2.93"]}, {"between": ["intermediate 2", "an adduct"], "is_a_saddle": true, "energy_kJ_per_mol": 14.9, "changing_bonds_ang": ["Si–O 3.10", "O–H 1.30", "O–H 1.13"]}, {"between": ["intermediate 4", "intermediate 2"], "is_a_saddle": true, "energy_kJ_per_mol": 15.3, "changing_bonds_ang": ["Si–O 2.58", "O–H 1.10", "O–H 1.32", "O–H 1.09", "O–H 1.38"]}, {"between": ["intermediate 1", "an adduct"], "is_a_saddle": true, "energy_kJ_per_mol": 16.7, "changing_bonds_ang": ["Si–O 2.18", "O–H 1.86", "O–H 1.22", "O–H 1.19"]}, {"between": ["intermediate 1", "an adduct"], "is_a_saddle": true, "energy_kJ_per_mol": 17.1, "changing_bonds_ang": ["Si–O 2.16", "O–H 1.85", "O–H 1.22", "O–H 1.19"]}]}, "starts_in_the_search": 8567, "series": ["SiF with three bridges to a siloxane cage, in which what changes is the cage", "SiR with three bridges to the cage Si₄O₆, in which what changes is the group R on the centre", "SiF–O at a corner of the cage Si₄O₆, whose other corners bear H with each etchant"], "structures_ang": {"the separate cluster": ["F -0.163 0.864 -3.147", "Si -0.085 0.448 -1.631", "O 0.970 1.374 -0.787", "Si 1.143 1.030 0.836", "O -0.401 1.107 1.436", "Si -1.578 0.168 0.741", "O -0.970 -1.375 0.785", "Si 0.524 -1.666 0.128", "O 1.533 -0.581 0.873", "O 0.401 -1.105 -1.438", "O -1.532 0.581 -0.875", "H 2.094 1.893 1.518", "H -2.894 0.312 1.342", "H 0.960 -3.050 0.219"], "the reactants' complex": ["F 3.200 -0.107 1.966", "Si 2.636 -0.517 0.556", "O 2.417 0.735 -0.479", "Si 1.905 0.370 -2.018", "O 3.030 -0.708 -2.583", "Si 3.316 -2.082 -1.695", "O 1.831 -2.782 -1.490", "Si 0.590 -1.887 -0.830", "O 0.534 -0.546 -1.815", "O 1.222 -1.339 0.608", "O 3.715 -1.516 -0.182", "O -2.966 1.324 3.300", "O -3.171 1.721 0.745", "P -2.092 1.006 -0.146", "O -0.774 1.871 -0.112", "O -2.692 1.236 -1.570", "O -1.846 -0.416 0.232", "O -1.084 -0.585 2.832", "O -1.699 -0.194 -3.472", "O 0.653 1.355 1.993", "H 1.711 1.536 -2.865", "H 4.319 -2.960 -2.276", "H -0.632 -2.659 -0.730", "H -2.565 2.075 3.764", "H -2.287 0.606 3.324", "H -3.080 1.594 1.752", "H -0.186 1.700 0.700", "H -2.301 0.689 -2.337", "H -1.355 -0.711 1.888", "H -0.892 -1.463 3.193", "H -1.488 0.319 -4.268", "H -0.834 -0.408 -3.065", "H 0.733 2.088 2.623", "H 0.130 0.658 2.455"], "saddle 1": ["F 2.561 -1.383 2.349", "Si 2.117 -1.291 0.835", "O 1.896 0.189 0.157", "Si 1.706 0.292 -1.485", "O 3.072 -0.407 -2.115", "Si 3.457 -1.943 -1.616", "O 2.118 -2.856 -1.989", "Si 0.668 -2.380 -1.345", "O 0.498 -0.799 -1.843", "O 0.931 -2.292 0.288", "O 3.464 -1.861 0.033", "O -2.636 1.413 3.351", "O -3.251 1.744 0.825", "P -2.240 0.967 -0.098", "O -0.978 1.883 -0.328", "O -2.991 0.974 -1.465", "O -1.887 -0.378 0.438", "O 0.157 -0.415 2.172", "O -1.708 -0.086 -3.425", "O 0.380 2.278 1.852", "H 1.464 1.634 -1.984", "H 4.689 -2.456 -2.197", "H -0.456 -3.226 -1.714", "H -2.464 2.248 3.815", "H -1.780 0.952 3.344", "H -3.047 1.648 1.811", "H -0.433 2.076 0.512", "H -2.492 0.568 -2.261", "H -0.638 -0.482 1.580", "H -0.052 -0.927 2.967", "H -1.467 0.560 -4.109", "H -0.863 -0.340 -2.998", "H -0.168 2.761 2.490", "H 0.371 1.337 2.157"], "intermediate 1": ["F 1.090 -2.312 -2.480", "Si 0.081 -1.211 -1.834", "O -0.344 -0.681 -3.436", "Si -1.251 0.624 -3.778", "O -2.684 0.415 -2.950", "Si -2.517 0.011 -1.353", "O -1.626 1.267 -0.698", "Si -0.161 1.653 -1.397", "O -0.513 1.899 -2.992", "O 0.729 0.267 -1.327", "O -1.519 -1.288 -1.307", "O -2.459 2.464 1.682", "O -0.564 -1.009 1.838", "P -0.095 0.060 2.760", "O 0.948 1.046 2.153", "O 0.546 -0.649 4.028", "O -1.220 0.965 3.349", "O 0.509 -2.031 -0.243", "O 3.013 -2.543 0.482", "O 2.768 0.243 0.576", "H -1.459 0.890 -5.196", "H -3.785 -0.187 -0.664", "H 0.487 2.788 -0.754", "H -2.148 3.382 1.708", "H -2.197 2.125 0.797", "H 2.207 0.263 -0.229", "H 1.706 0.662 1.560", "H 0.913 -0.054 4.705", "H 1.456 -2.277 -0.039", "H 0.102 -1.618 0.593", "H 3.079 -3.128 1.254", "H 3.627 -2.910 -0.175", "H -1.708 1.583 2.687", "H 2.990 -0.708 0.678"], "saddle 2": ["F 0.946 -1.938 -2.450", "Si -0.192 -1.015 -1.637", "O -1.000 -0.763 -3.123", "Si -1.626 0.679 -3.568", "O -2.805 1.056 -2.462", "Si -2.317 0.954 -0.875", "O -1.096 2.098 -0.748", "Si 0.215 1.878 -1.747", "O -0.420 1.793 -3.271", "O 0.784 0.363 -1.413", "O -1.575 -0.481 -0.730", "O -0.792 3.047 1.877", "O -0.549 -1.679 1.975", "P -0.224 -0.394 2.719", "O 1.107 0.235 2.389", "O -0.316 -0.707 4.284", "O -1.400 0.628 2.546", "O 0.065 -2.115 -0.314", "O 2.640 -2.854 0.167", "O 2.589 -0.224 0.488", "H -2.103 0.727 -4.945", "H -3.402 1.208 0.063", "H 1.226 2.914 -1.588", "H -0.889 2.936 0.908", "H -1.458 3.705 2.131", "H 2.047 0.052 -0.302", "H 1.940 -0.053 1.335", "H 0.306 -1.389 4.591", "H 0.942 -2.572 -0.279", "H -0.258 -1.870 0.766", "H 2.793 -3.389 0.963", "H 3.244 -3.206 -0.507", "H -1.144 1.595 2.356", "H 2.721 -1.218 0.402"], "intermediate 2": ["F -0.293 -0.545 -3.614", "Si 0.055 0.266 -2.167", "O 0.747 -1.130 -1.481", "Si 2.284 -1.159 -0.898", "O 3.209 -0.340 -2.000", "Si 2.810 1.230 -2.388", "O 2.764 2.011 -0.924", "Si 1.704 1.374 0.180", "O 2.263 -0.179 0.449", "O 0.280 1.197 -0.598", "O 1.264 1.169 -2.920", "O -1.095 -2.624 0.017", "O -2.188 0.500 2.506", "P -2.644 1.224 1.289", "O -3.007 0.254 0.114", "O -1.646 2.284 0.714", "O -3.936 2.042 1.681", "O 1.573 -1.337 2.907", "O -1.574 0.639 -2.014", "O -0.916 -1.723 2.409", "H 2.772 -2.500 -0.606", "H 3.743 1.835 -3.329", "H 1.629 2.147 1.415", "H -0.452 -2.162 -0.565", "H -0.878 -3.566 -0.051", "H -1.418 -0.834 2.440", "H -2.479 0.394 -0.740", "H -0.890 1.891 0.151", "H 1.727 -0.717 3.637", "H -4.336 2.569 0.967", "H 1.933 -0.897 2.107", "H -2.103 0.329 -2.766", "H -0.974 -2.092 1.451", "H 0.071 -1.549 2.628"], "saddle 3": ["F -0.301 -0.577 -3.668", "Si 0.037 0.257 -2.267", "O 0.692 -1.055 -1.455", "Si 2.234 -1.115 -0.870", "O 3.168 -0.347 -1.998", "Si 2.807 1.222 -2.418", "O 2.781 2.037 -0.977", "Si 1.751 1.466 0.183", "O 2.243 -0.107 0.451", "O 0.288 1.333 -0.555", "O 1.250 1.175 -2.935", "O -1.115 -2.661 0.027", "O -2.280 0.376 2.545", "P -2.604 1.155 1.309", "O -2.985 0.171 0.127", "O -1.548 2.126 0.786", "O -3.917 1.988 1.658", "O 1.537 -1.276 2.928", "O -1.540 0.721 -2.057", "O -0.943 -1.776 2.438", "H 2.677 -2.465 -0.552", "H 3.735 1.789 -3.385", "H 1.750 2.259 1.406", "H -0.511 -2.155 -0.557", "H -0.844 -3.588 -0.064", "H -1.485 -0.897 2.476", "H -2.494 0.361 -0.720", "H -0.640 1.708 0.067", "H 1.658 -0.649 3.659", "H -4.218 2.585 0.951", "H 1.891 -0.823 2.134", "H -2.114 0.461 -2.796", "H -0.994 -2.139 1.482", "H 0.035 -1.561 2.646"], "the products' complex": ["F -0.131 -0.993 -3.905", "Si 0.253 -0.288 -2.525", "O 0.845 -1.442 -1.509", "Si 2.365 -1.585 -0.856", "O 3.360 -0.825 -1.929", "Si 3.034 0.767 -2.264", "O 3.054 1.515 -0.807", "Si 2.722 0.952 0.715", "O 2.397 -0.671 0.512", "O 1.456 1.705 1.372", "O 1.480 0.749 -2.820", "O -1.088 -2.631 0.247", "O -1.245 0.109 2.860", "P -1.948 0.540 1.534", "O -2.714 -0.692 0.928", "O -0.996 1.138 0.535", "O -3.053 1.515 2.027", "O -4.106 3.096 0.294", "O -1.076 0.403 -1.969", "O 0.432 -1.793 2.450", "H 2.707 -2.978 -0.605", "H 3.951 1.365 -3.223", "H 3.887 1.138 1.577", "H -0.507 -2.364 -0.492", "H -1.457 -3.495 0.006", "H -0.539 -0.631 2.743", "H -2.128 -1.452 0.612", "H 0.528 1.527 1.046", "H -3.422 3.552 -0.223", "H -3.464 2.130 1.320", "H -4.636 2.615 -0.363", "H -1.089 0.720 -1.015", "H -0.070 -2.276 1.756", "H 1.196 -1.419 1.972"], "saddle 4": ["F 0.788 -1.833 1.633", "Si -0.372 -0.769 1.504", "O -0.002 0.834 1.530", "Si -1.248 1.922 1.692", "O -2.347 1.489 0.528", "Si -2.942 -0.057 0.517", "O -3.534 -0.297 2.044", "Si -2.490 -0.043 3.314", "O -1.977 1.527 3.126", "O -1.169 -0.963 2.961", "O -1.591 -1.024 0.422", "O 1.272 -3.325 -1.244", "O 1.893 0.182 -2.826", "P 0.665 0.159 -1.844", "O -0.525 -0.360 -2.699", "O 0.948 -0.638 -0.611", "O 0.276 1.655 -1.537", "O -1.301 -2.673 -1.946", "O 2.127 2.522 0.161", "O 3.901 1.370 -1.667", "H -0.814 3.308 1.608", "H -3.903 -0.318 -0.544", "H -3.082 -0.311 4.616", "H -0.423 -3.090 -1.757", "H 1.295 -2.396 -0.917", "H 2.727 0.601 -2.418", "H 1.347 -3.877 -0.451", "H 1.884 1.992 0.941", "H -1.610 -2.400 -1.062", "H -0.866 -1.305 -2.443", "H 3.422 1.811 -0.929", "H 2.193 3.438 0.473", "H 0.935 2.111 -0.934", "H 4.520 0.757 -1.241"], "intermediate 3": ["F 1.710 -1.480 -0.203", "Si 0.871 -0.068 0.230", "O 2.295 0.621 0.789", "Si 2.462 1.194 2.318", "O 1.481 2.527 2.421", "Si -0.102 2.268 1.989", "O -0.660 1.129 3.062", "Si 0.135 -0.324 3.040", "O 1.729 0.059 3.291", "O 0.050 -0.850 1.478", "O -0.033 1.515 0.535", "O -1.621 -2.876 -1.915", "O -1.930 1.178 -1.229", "P -0.913 0.497 -2.220", "O -1.569 -0.548 -3.045", "O -0.271 1.593 -3.130", "O 0.238 -0.073 -1.324", "O 0.972 3.307 -1.612", "O -2.162 -2.332 0.534", "O 0.865 -3.452 -1.866", "H 3.842 1.466 2.699", "H -0.899 3.489 2.001", "H -0.390 -1.285 4.000", "H -1.646 -1.987 -2.409", "H -1.867 -2.665 -0.938", "H -1.432 1.496 -0.422", "H 1.065 -4.307 -1.455", "H 0.221 2.324 -2.617", "H 0.737 2.899 -0.755", "H 0.563 4.187 -1.594", "H -1.412 -1.821 0.910", "H -2.931 -1.745 0.604", "H -0.629 -3.165 -1.905", "H 1.235 -2.773 -1.260"], "saddle 5": ["F 1.748 -0.834 -0.506", "Si 0.701 0.236 0.282", "O 2.076 0.980 0.965", "Si 2.219 1.447 2.519", "O 1.077 2.634 2.747", "Si -0.455 2.210 2.270", "O -0.842 0.894 3.211", "Si 0.157 -0.424 3.085", "O 1.671 0.160 3.424", "O 0.166 -0.827 1.487", "O -0.317 1.626 0.745", "O -1.613 -2.786 -1.931", "O -2.151 1.701 -1.107", "P -1.401 0.615 -1.970", "O -2.345 -0.372 -2.560", "O -0.604 1.357 -3.104", "O -0.349 -0.036 -1.039", "O 1.534 2.094 -1.809", "O -1.624 -2.804 0.628", "O 0.886 -2.583 -2.444", "H 3.559 1.873 2.904", "H -1.416 3.298 2.403", "H -0.242 -1.528 3.949", "H -1.974 -1.880 -2.215", "H -1.660 -2.804 -0.901", "H -1.590 1.896 -0.300", "H 1.396 -3.400 -2.330", "H 0.251 1.757 -2.749", "H 1.609 3.002 -1.474", "H 2.406 1.884 -2.181", "H -1.002 -2.106 0.936", "H -2.488 -2.556 0.993", "H -0.608 -2.762 -2.160", "H 1.228 -1.961 -1.764"], "intermediate 4": ["F -1.115 0.718 -1.903", "Si -0.955 -0.016 -0.407", "O -0.574 1.489 0.424", "Si -1.152 1.974 1.867", "O -2.809 1.932 1.761", "Si -3.446 0.477 1.248", "O -2.941 -0.616 2.404", "Si -1.294 -0.754 2.548", "O -0.774 0.772 2.954", "O -0.715 -1.047 1.051", "O -2.679 0.091 -0.120", "O -1.320 -1.664 -1.329", "O 1.450 -2.309 0.441", "P 1.979 -1.140 -0.482", "O 2.479 -1.827 -1.808", "O 0.785 -0.242 -0.815", "O 3.148 -0.431 0.130", "O 0.340 -2.496 -3.253", "O 1.321 2.951 -0.760", "O 3.333 2.038 0.387", "H -0.652 3.278 2.291", "H -4.902 0.527 1.149", "H -0.899 -1.753 3.536", "H -0.710 -1.957 -2.066", "H -1.438 -2.424 -0.736", "H 0.576 -2.020 0.845", "H 1.738 -2.149 -2.397", "H 0.564 2.442 -0.358", "H 0.222 -3.434 -3.480", "H 0.266 -2.013 -4.094", "H 2.484 2.472 -0.086", "H 1.150 3.886 -0.566", "H 3.250 0.992 0.291", "H 3.290 2.254 1.335"], "saddle 6": ["F -0.558 2.155 -0.365", "Si 0.401 0.809 -0.543", "O 1.021 -0.794 -0.474", "Si 2.590 -1.214 -0.511", "O 3.236 -0.469 -1.853", "Si 2.963 1.169 -1.965", "O 3.627 1.793 -0.571", "Si 3.035 1.194 0.860", "O 3.307 -0.443 0.778", "O 1.412 1.390 0.788", "O 1.352 1.380 -1.836", "O -1.574 -2.280 0.810", "O -1.727 0.048 3.525", "P -1.506 0.954 2.245", "O -0.852 0.046 1.138", "O -0.374 1.983 2.586", "O -2.806 1.551 1.869", "O -3.307 0.985 -0.811", "O -0.968 0.165 -1.544", "O -1.192 -2.466 -1.888", "H 2.831 -2.653 -0.503", "H 3.548 1.751 -3.167", "H 3.653 1.810 2.029", "H -1.491 -2.461 -0.159", "H -2.514 -2.396 1.025", "H -0.921 -0.343 3.907", "H -1.198 -0.974 1.009", "H 0.434 1.872 1.989", "H -3.984 0.292 -0.863", "H -3.224 1.199 0.149", "H -0.996 -0.818 -1.718", "H -1.907 0.477 -1.288", "H -0.401 -2.949 -2.177", "H -1.910 -2.763 -2.469"]}, "run_times": ["search by a learned potential (OrbMol-v2) plus a model of solvation (34 atoms): 1,157 s on 32 vCPUs (AMD EPYC).", "convergence of saddles, with the descents to their ends, by B3LYP-D4 in C-PCM water, in PySCF, 14 runs (34 atoms): 853 to 2,975 s each on 16 vCPUs (AMD EPYC, Intel Xeon).", "relaxation of the lowest candidates by B3LYP-D4 in C-PCM water, in PySCF, 7 runs (34 atoms): 175 to 1,759 s each on 16 vCPUs (AMD EPYC, Intel Xeon).", "vibrations by B3LYP-D4 in C-PCM water, in PySCF, 24 runs (34 atoms): 905 to 2,017 s each on 32 vCPUs (AMD EPYC, Intel Xeon).", "def2-TZVPD single points in PySCF, in four functionals in SMD water, and in ωB97M-V also in C-PCM and a vacuum, 19 runs (34 atoms): 704 to 1,698 s each on 16 vCPUs (AMD EPYC, Intel Xeon).", "search by a learned potential (OrbMol-v2) plus a model of solvation, 3 runs (14 to 20 atoms): 17 to 636 s each on 16 vCPUs (AMD EPYC, Intel Xeon).", "relaxation of the lowest candidates by B3LYP-D4 in C-PCM water, in PySCF, 3 runs (14 to 20 atoms): 42 to 243 s each on 8 vCPUs (AMD EPYC).", "vibrations by B3LYP-D4 in C-PCM water, in PySCF, 3 runs (14 to 20 atoms): 225 to 376 s each on 16 vCPUs (AMD EPYC).", "search by a learned potential (OrbMol-v2) plus a model of solvation (3 atoms): 10 s on 4 vCPUs (AMD EPYC).", "relaxation of the lowest candidates by B3LYP-D4 in C-PCM water, in PySCF (3 atoms): 17 s on 4 vCPUs (AMD EPYC).", "vibrations by B3LYP-D4 in C-PCM water, in PySCF (3 atoms): 7 s on 4 vCPUs (AMD EPYC).", "def2-TZVPD single points in PySCF, in four functionals in SMD water, and in ωB97M-V also in C-PCM and a vacuum, 4 runs (3 to 20 atoms): 18 to 561 s each on 4 vCPUs (AMD EPYC, Intel Xeon)."]}